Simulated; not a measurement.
{"material": "Pm-3m ScPd₃(111) on P6₃/mmc Hf(0001)", "family": "joints between two conductors", "design": {"substrate": "Hf", "film": "ScPd3", "fit": 1}, "method": "One abrupt interface between two stoichiometric slabs in vacuum, at 0 K, with the film strained to the substrate. Indices are on the axes of each space group's standard setting. Each crystal was relaxed beforehand in r²SCAN+rVV10 in VASP. The learned potential PET-MAD ranked its faces and endings, and with D3 chose the arrangement, and but for magnetic metals and some other magnets set the film's thinning and inner displacements and each slab's far face, which DFT holds as they are. r²SCAN+rVV10 in our DFT code (PAW, 480 eV, dipole correction) relaxed up to 6 Å on each side of the interface, and the same atoms of each slab alone, for up to three pairs of endings. The values are those of the pair with the highest work of separation less the cost of its two cuts, which is the potential's less what the bare slabs gain in DFT.", "check_against_measurements": {"summary": "The works were compared with published values for 30 pairs. The 6 pairs of solid elements, whose values rest on estimated surface energies, were 0.27 J/m² off (root mean square), but the 24 of a metal on a carbide, nitride or boride, mostly measured as liquid drops and then raised by 28% (the median by which the solid metals' calculated surface energies exceed their liquids' measured surface tensions), were 1.3 J/m² too high on average, and their differences hardly beat predicting none (1.15 against 1.26 J/m²). The work functions of 41 faces, nearly all of elements, were 0.31 eV off, and 0.11 eV too low on average. Works between other compounds, and the distance, are unchecked. About a fifth of the library was added after this comparison: most of its magnets, ordered alloys and semimetals, every crystal of over 24 atoms, and those with Pr, Nd or a noble gas.", "properties": {"work of separation": {"bar": "missed, with an error in a change of 1.18 J/m², against a bar of 0.45 and 1.44 for predicting no change", "least_change_taken_as_resolved": "1.45 J/m²"}, "contact potential": {"bar": "missed, with an error in a change of 0.41 eV, against a bar of 0.30 and 0.82 for predicting no change", "least_change_taken_as_resolved": "0.45 eV"}}}, "warnings": ["Nothing tests whether the two crystals would react, or whether this interface could be grown. Other faces, endings or oxygen contents can give very different values."], "substrate": {"formula": "Hf", "space_group": "P6_3/mmc", "lattice_lengths_A": [3.183, 3.183, 5.022], "face": "(0001)", "cells_in_the_ending": 1, "outer_planes_before_relaxing": "Hf, Hf at 2.5 Å", "bare_work_function_eV": 4.63}, "film": {"formula": "ScPd3", "space_group": "Pm-3m", "lattice_lengths_A": [3.966, 3.966, 3.966], "face": "(111)", "cells_in_the_ending": 1, "outer_planes_before_relaxing": "ScPd₃, ScPd₃ at 2.3 Å", "note": "The lattice lengths are the unstrained crystal's, and the bare levels the strained film's.", "bare_work_function_eV": 4.54}, "fit": "1 cell of ScPd₃(111) on 3 of Hf(0001), with [1-10] along [1-100], in 26.3 Å² and 39 atoms; the film is strained by −1.7% and −1.7% in the plane and +1.4% along its normal", "values": {"work_of_separation_J_per_m2": 4.35, "shortest_distance_across_A": 2.75, "contact_potential_eV": -0.08}, "standard_errors": {}, "definitions": {"work_of_separation_J_per_m2": "The energy to part the interface into two relaxed slabs, with the film still strained.", "shortest_distance_across_A": "The shortest distance between an atom of the substrate and one of the film.", "contact_potential_eV": "The film's work function less the substrate's, on the bare faces that join."}, "search": ["the learned potential PET-MAD, with D3's dispersion, relaxed 32 placings, and has a work of separation of 4.20 J/m² for this one", "Hf ends, before relaxing and in one cell of its face, in Hf, Hf at 2.5 Å", "ScPd₃ ends, before relaxing and in one cell of its face, in ScPd₃, ScPd₃ at 2.3 Å"], "other_endings": [], "bonding": "shortest distance across 2.75 Å (Pd–Hf, the film's atom first); contacts within 1.17 times their covalent radii and 0.7 Å of both atoms' shortest: Pd–Hf 22.8 per nm² at 2.75–2.80 Å, Sc–Hf 3.8 per nm² at 2.91 Å", "structure": {"cell_A": [[0.0, 5.513, 0.0], [-4.774, -2.756, 0.0], [0.0, 0.0, 38.4]], "symbols": "Hf Hf Hf Hf Hf Hf Hf Hf Hf Hf Hf Hf Hf Hf Hf Sc Pd Pd Pd Sc Pd Pd Pd Sc Pd Pd Pd Sc Pd Pd Pd Sc Pd Pd Pd Sc Pd Pd Pd", "substrate_atoms": 15, "positions_from_the_learned_potential_A": [[-1.59, 0.92, 7.19], [-3.18, 1.84, 9.61], [-1.59, 0.92, 12.18], [-3.16, 1.85, 14.71], [-1.6, 0.92, 17.24], [-3.19, -1.84, 7.19], [-0.0, 1.84, 9.61], [-3.18, -1.84, 12.18], [-0.0, 1.81, 14.71], [-3.2, -1.84, 17.26], [-0.0, 3.67, 7.19], [-1.59, 4.59, 9.61], [-4.77, 0.92, 12.18], [-1.61, -0.91, 14.72], [-4.77, 0.92, 17.06], [-1.69, 0.95, 31.17], [-4.07, -0.44, 31.21], [-4.07, 2.34, 31.21], [-1.7, 3.71, 31.21], [-3.28, -1.81, 28.94], [-0.89, -0.43, 28.92], [-0.89, 2.33, 28.92], [-3.28, 0.95, 28.92], [-0.09, 3.7, 26.62], [-2.48, 2.32, 26.62], [-2.48, -0.43, 26.62], [-0.09, 0.95, 26.62], [-1.68, 0.95, 24.3], [-4.07, -0.43, 24.3], [-4.07, 2.32, 24.3], [-1.68, 3.7, 24.3], [-3.27, -1.81, 21.97], [-0.9, -0.42, 21.99], [-0.89, 2.3, 21.99], [-3.26, 0.95, 21.99], [-0.1, 3.7, 19.97], [-2.43, 2.31, 19.51], [-2.5, -0.4, 19.51], [-0.09, 0.9, 19.51]], "relaxed_positions_A": [[-1.59, 0.92, 7.19], [-3.18, 1.84, 9.61], [-1.59, 0.92, 12.18], [-3.19, 1.84, 14.72], [-1.61, 0.93, 17.19], [-3.19, -1.84, 7.19], [-0.0, 1.84, 9.61], [-3.18, -1.84, 12.18], [-0.01, 1.84, 14.72], [-3.2, -1.83, 17.21], [-0.0, 3.67, 7.19], [-1.59, 4.59, 9.61], [-4.77, 0.92, 12.18], [-1.61, -0.91, 14.72], [-4.78, 0.92, 17.07], [-1.66, 0.94, 31.15], [-4.04, -0.45, 31.19], [-4.04, 2.33, 31.19], [-1.68, 3.7, 31.18], [-3.26, -1.82, 28.92], [-0.87, -0.44, 28.9], [-0.87, 2.32, 28.9], [-3.26, 0.94, 28.9], [-0.07, 3.69, 26.6], [-2.46, 2.32, 26.6], [-2.46, -0.44, 26.6], [-0.07, 0.94, 26.6], [-1.66, 0.94, 24.28], [-4.05, -0.44, 24.28], [-4.05, 2.32, 24.28], [-1.66, 3.69, 24.28], [-3.25, -1.82, 21.99], [-0.89, -0.42, 21.96], [-0.88, 2.29, 21.96], [-3.23, 0.94, 21.96], [-0.07, 3.69, 19.98], [-2.43, 2.3, 19.47], [-2.46, -0.41, 19.46], [-0.07, 0.92, 19.47]], "largest_force_eV_per_A": 0.012}, "run_times": ["structure search with the learned potential PET-MAD and D3 (39 atoms): 104 s on 16 vCPUs (AMD EPYC).", "r²SCAN+rVV10 relaxation of a slab in our DFT code, 3 runs (15 to 39 atoms): 29 to 115 s each on 16 vCPUs (AMD EPYC).", "r²SCAN+rVV10 single point of a slab in our DFT code, 3 runs (15 to 39 atoms): 45 to 140 s each on 16 vCPUs (AMD EPYC, Intel Xeon)."]}